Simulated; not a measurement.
{"material": "amorphous Ni₄₅Hf₃₁P₂₄", "nominal_atomic_percent": {"Hf": 31.0, "Ni": 45.0, "P": 24.0}, "how_its_cells_were_made": "The learned potential PET-MAD-S 1.6 cooled 6 melts of about 100 atoms (starting temperature 2200 to 2500 K) at 24 to 27 K/ps, with its pressure corrected to DFT's, to 45% of their starting temperature, and then to 300 K in a few ps. VASP, in r²SCAN at one k-point, without spin, then relaxed each glass's atoms and volume at 0 K. So fast a quench leaves more disorder than a real glass has, and the composition may really crystallise or unmix.", "cell": "Number 5 of 6. One cell's values scatter about the glass's.", "atoms_in_the_cell": {"Hf": 31, "Ni": 45, "P": 24}, "structure": {"method": "A learned potential's quench, relaxed in r²SCAN by VASP.", "cubic_cell_side_angstrom": 11.239, "positions_angstrom": {"Hf": [[6.41, 10.77, 0.78], [11.01, 8.21, 7.69], [1.44, 0.19, 1.76], [7.0, 2.35, 9.67], [10.73, 10.0, 4.33], [1.36, 7.27, 4.39], [9.84, 3.12, 1.96], [3.18, 10.0, 3.97], [6.28, 4.74, 4.68], [2.05, 5.4, 7.4], [3.45, 10.28, 10.62], [9.3, 5.17, 4.57], [4.15, 7.31, 8.73], [4.74, 7.52, 5.57], [7.59, 8.93, 3.32], [3.46, 2.97, 9.79], [0.09, 8.92, 11.02], [9.59, 0.67, 11.19], [6.75, 1.52, 6.48], [1.55, 1.17, 5.49], [1.31, 4.41, 0.64], [3.04, 4.15, 3.74], [5.64, 2.12, 2.95], [8.33, 9.05, 9.76], [4.73, 7.06, 0.58], [10.54, 1.73, 8.34], [8.25, 6.9, 7.5], [8.51, 9.86, 6.67], [7.6, 5.42, 0.24], [3.96, 10.17, 7.34], [9.81, 4.71, 8.47]], "Ni": [[10.16, 7.6, 3.2], [10.19, 5.26, 11.11], [1.57, 0.09, 8.17], [5.37, 3.47, 7.72], [0.45, 5.02, 3.02], [7.3, 7.23, 5.2], [5.82, 10.96, 3.52], [1.17, 2.58, 2.64], [9.73, 0.95, 5.6], [4.01, 0.03, 1.76], [5.87, 5.93, 7.29], [7.66, 4.11, 6.81], [0.28, 3.61, 6.78], [8.14, 2.76, 4.51], [5.04, 9.13, 2.17], [6.25, 8.5, 7.58], [2.74, 5.98, 2.09], [2.0, 8.87, 8.84], [3.26, 2.4, 1.31], [0.76, 6.54, 9.75], [7.89, 6.36, 2.7], [7.45, 3.91, 2.42], [8.53, 0.36, 2.44], [6.54, 10.78, 8.33], [3.2, 1.46, 3.59], [5.76, 7.05, 3.18], [2.62, 8.66, 1.46], [10.46, 10.41, 8.93], [1.54, 9.75, 6.03], [6.99, 8.08, 0.84], [2.87, 5.48, 10.03], [4.85, 1.24, 11.11], [10.83, 2.99, 4.49], [5.84, 3.37, 0.56], [0.83, 2.01, 0.01], [3.64, 1.59, 7.36], [10.81, 6.08, 6.45], [9.34, 7.54, 0.82], [0.54, 6.9, 1.4], [6.58, 6.99, 9.67], [5.17, 4.89, 2.33], [4.58, 2.78, 5.39], [0.96, 3.84, 9.3], [6.01, 10.16, 5.75], [5.23, 4.93, 9.94]], "P": [[0.83, 4.83, 5.11], [0.91, 0.03, 10.31], [5.73, 9.04, 9.96], [1.75, 2.41, 7.83], [11.03, 10.82, 6.8], [8.47, 0.31, 8.91], [10.33, 3.17, 10.53], [7.58, 2.02, 1.02], [10.7, 1.1, 3.33], [7.09, 4.83, 8.83], [9.4, 2.95, 6.37], [4.21, 4.83, 6.21], [2.43, 7.93, 6.79], [3.69, 7.58, 3.17], [7.86, 0.05, 4.57], [4.39, 0.62, 5.34], [0.66, 8.99, 2.37], [9.89, 5.74, 1.99], [2.41, 7.69, 10.7], [3.89, 4.5, 0.64], [9.6, 7.8, 5.34], [9.78, 6.96, 9.78], [8.81, 9.7, 1.04], [4.94, 0.89, 8.96]]}}, "density": {"method": "The volume that VASP's r²SCAN gave after the learned potential's quench.", "known_error": "Against 31 measured amorphous metals it was 3% high on average, and its root-mean-square error in a change was 9%.", "g_per_cm3": 10.4}, "resistivity": {"method": "Calculated by the Kubo–Greenwood formula, in r²SCAN without spin, by our plane-wave PAW DFT code, at 500 eV on a shifted 3×3×3 mesh. The formula's delta function is broadened to a half-width of 0.1 eV at 1/e of its height. The conductivity is averaged over the axes. The structure is VASP's relaxed one, with no thermal motion, so the temperature enters only by the Fermi function. Spin–orbit coupling, localisation beyond the cell, and a real sample's impurities, voids and surfaces are left out.", "known_error": "It narrowly missed our bar on 93 measured amorphous metals with under 40% of Mn, Fe and Co. It was about 10% low on average, and the root-mean-square error of the logarithm was 26% (32% among films), against 53% for one constant. By a split made afterwards, the 71 that are based on transition metals give 21% against 28%, with 83% of clearly different pairs in the right order, where our bar is 85%. All ten that measure over 300 µΩ cm came out at 0.4 to 0.7 of that. Only one of the 93 held nitrogen, and none was a boride or phosphide of an early transition metal.", "cautions": ["Some of these results are doubtful; see the notes after them."], "at_300_k_microohm_cm": 263.0, "at_other_broadenings_microohm_cm": {"0.05 eV": 263.0, "0.2 eV": 249.0, "0.4 eV": 232.0}, "notes_on_the_results": {"cautions": ["In this cell, the program found no broadening at which the conductivity is level at 300 K.", "The ten checked alloys that were calculated at over 200 µΩ cm came out at 0.5 to 1.4 of their measured values, and mostly too low."]}}, "density_of_states": {"method": "Our sums over the same levels, in r²SCAN without spin, by our plane-wave PAW DFT code, each broadened by exp(−x²/s²) with s = 0.15 eV, and counting both spins.", "known_error": "It wasn't checked against measurements. A measured Sommerfeld coefficient is larger than the bare one, by the electrons' coupling to vibrations and spins.", "at_the_fermi_level_per_ev_and_atom": 0.49}, "run_times": ["r²SCAN ground state and Kubo–Greenwood sums in our DFT code (100 atoms): 325 s on 16 vCPUs (AMD EPYC)."]}